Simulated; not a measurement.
{"formula": "La3MnAl3Si2", "space_group": "P-62m", "property": "magnetic moments under pressure", "method": {"name": "r²SCAN, from cells of slightly less and more volume with the shape and atoms relaxed, at 0 K", "program": "dft", "known_error": "In our tests of r²SCAN on three strongly magnetic metals, the net moment's fall with pressure was within 12% of the measured one in two of them, but three times too small in YFe₂, and in 29 crystals whose d ln m/d ln V was 1 or more, another meta-GGA found no magnetic order in half, and typically differed by a factor of two in the rest."}, "notes": ["The remaining notes are on the crystal's structure and ground state.", "r²SCAN can give a metal moments that are too large, or that the real one lacks, and can choose the wrong order."], "values": {"log_moment_slope_with_log_volume": 0.58, "hydrostatic_bulk_modulus_GPa": 70.5}, "structure": {"cell": {"a": 7.221, "c": 4.452}, "sites": [["La", "3f", 0.4107, 0, 0], ["Mn", "1a", 0, 0, 0], ["Al", "3g", 0.767, 0, 0.5], ["Si", "2d", "1/3", "2/3", 0.5]], "relaxed_in": "r²SCAN", "starting_structure": "a calculated one from the Alexandria database"}, "ground_state": {"method": "r²SCAN", "program": "dft", "energy_above_hull_meV_per_atom": 47, "magnetic_order": "antiferromagnetic"}, "notes_on_the_results": {"notes": ["With 2% less and more volume (steps of 0.02 in ln V), and the shape and atoms relaxed, in the same magnetic order, the pressure changes by +1.47 and −1.35 GPa, which is a bulk modulus of 70.5 GPa. Each 1% of volume changes a by 0.41% and c by 0.17%.", "The integral of the spin density's size, which is 0.52 μB per atom, changes by −1.21% when squeezed and by +1.12% when stretched, so d ln m/d ln V is 0.58."]}, "run_times": {"this_property": ["r²SCAN relaxation in a fixed cell, 5 runs (18 atoms, 294 k-points, spin-polarised): from 22 s (1 step) to 69 s (2 steps) on 16 vCPUs, summing to 3.8 min."]}}